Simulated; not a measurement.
{"formula": "ZrSiO4", "space_group": "I4_1/amd", "property": "a dopant's or impurity's charge states, levels and formation energy", "of": {"defect": "Sn on Zr's site"}, "series": ["Guests on Zr's site in ZrSiO4 (I4_1/amd)", "Sn on Zr's site in different crystals"], "results": {"r²SCAN": {"method": {"name": "r²SCAN supercell at one k-point, searched from several starting structures in PBEsol, corrected for its size, and set against HSE06's band edges, with the energies of the states that are stable or nearly so from a larger supercell of 252 atoms", "program": "VASP 6.6.1 for the supercells and the alignment of the band edges, and our DFT code for the host's permittivities, gap in HSE06 and competing phases, with our own scripts for the search, the relaxations and the size correction", "known_error": "As it's run here, against 16 measured levels of s and p elements on a site (12 in Si or Ge), this method was 0.09 eV off on average, or 7% of the gap (34% at worst), where guessing mid-gap is 31% off. That passed our mark. It gave no value for 2 more. The tests of the method as it's run here weren't blind: the calculation, and our rules for which values count, were refined after results on those cases had been seen, though nothing was fitted to them. Formation energies were checked only for 8 interstitial 3d metals in Si, and were 0.43 eV (16%) from measured ones on average, and mostly too low.", "formation_energies": "They are VASP's, all lowered by 0.07 eV, which is our DFT code's difference from it on single points at a charge of 0, each with its own elements. That is because VASP's PAW files here are lighter."}, "values": {"host_band_gap_in_HSE06_eV": 6.45, "stable_charges": [0, -2], "further_charges_may_be_stable": true, "transition_levels": [{"charges": "0/-2", "above_valence_band_eV": 5.05, "below_conduction_band_eV": 1.4}], "formation_energy_with_fermi_level_at_valence_band_top_eV": {"0": 0.84, "-1": 5.95, "-2": 10.94}, "formation_energy_with_fermi_level_in_mid_gap_eV": 0.84, "growth_for_these_energies": {"favours_the_defect": "most", "chemical_potentials_from_elements_at_0_K_eV": {"Sn": -3.41, "Zr": -9.29}, "in_equilibrium_with": ["solid SnO₂ from the Materials Project", "solid SiO₂ from the Materials Project"]}, "capture_of_a_carrier": {"charge_before": -2, "captures": "hole", "zero_phonon_line_eV": 4.99, "relaxation_energy_eV": 1.07, "mean_phonon_energy_meV": 74, "huang_rhys_factor": 14.3, "classical_barrier_to_nonradiative_capture_eV": 3.61, "emission_peak_if_radiative_eV": 3.92, "emission_width_at_300_K_eV": 0.7}}, "bader_charges": {"method": "Bader's partition of r²SCAN's density in our DFT code, on VASP's structures and spins, in units of e. They are usually much smaller than formal charges.", "by_the_cell's_charge": {"0": {"guest": 2.71, "atom_that_it_replaces": 2.77, "nearest_neighbours": [{"element": "O", "count": 8, "mean_charge": -1.51, "in_the_perfect_crystal": -1.52}]}, "−2": {"guest": 1.61, "atom_that_it_replaces": 2.77, "nearest_neighbours": [{"element": "O", "count": 8, "mean_charge": -1.54, "in_the_perfect_crystal": -1.52}]}}}, "second_code": {"method": "Our DFT code repeated the stable states in r²SCAN as single points on VASP's structures and spins, with its own PAW files and its own energies of the elements. It then searched each for a lower electronic state, with the spin free and the atoms held. The structures, the band edges, any change in a larger supercell and any hydrogen-like estimate are taken from the first calculation, so those aren't checked. For a localised carrier only the closed shell at its structure was repeated, since its energy is taken from that.", "levels_above_valence_band": {"(0/−2)": {"VASP_eV": 5.05, "dft_eV": 5.05, "difference_as_percent_of_the_gap": 0.1}}, "formation_energy_from_the_elements_in_mid_gap": {"VASP_eV": 6.78, "dft_eV": 6.71, "difference_as_percent": -1.0}, "search_by_charge": {"0": "It found no state more than 0.05 eV lower.", "−2": "It found no state more than 0.05 eV lower."}}, "g0w0": {"method": "Our DFT code ran G₀W₀ from r²SCAN, without spin–orbit coupling, on the host's own cell, with a k-mesh of 3×3×3, and on the defect's closed shells, with the supercell's 96 sites and one k-point. A closed shell's quasiparticle gives the level with the atoms held, and our own code corrects that for the cell's size, taking its charge as a point. VASP's energy of the relaxation that follows is added where an electron leaves, and subtracted where one arrives. A level that takes several electrons at once is the mean of its steps. These levels weren't converged in the cell's size or checked against measurements, and a d or f level can depend strongly on the functional from which G₀W₀ starts.", "host's_gap_eV": 7.19, "levels": {"(0/−2)": {"r²SCAN's_level_as_percent_of_HSE06's_gap": 78, "G₀W₀'s_level_above_its_valence_band_eV": 5.29, "as_percent_of_its_gap": 73, "steps": [{"from_charge": 0, "to_charge": -1, "G₀W₀'s_level_with_the_atoms_held_eV": 6.6, "r²SCAN's_relaxation_energy_eV": 1.17, "change_in_a_larger_supercell_eV": 0.02}, {"from_charge": -2, "to_charge": -1, "G₀W₀'s_level_with_the_atoms_held_eV": 4.09, "r²SCAN's_relaxation_energy_eV": 1.07, "change_in_a_larger_supercell_eV": -0.04}]}}}}, "HSE06": {"method": {"name": "HSE06 supercell at one k-point, with the atoms relaxed from where r²SCAN left them after a search in PBEsol, and also from where the other hybrid did, and corrected for its size, with r²SCAN's changes of energy in a larger supercell of 252 atoms", "program": "Our DFT code, after the semilocal runs in VASP 6.6.1, with our own scripts for the search, the relaxations and the size correction", "known_error": "As it's run here, against 18 measured levels of s and p elements on a site (13 in Si or Ge), this method was 0.08 eV off on average, or 9% of the gap (36% at worst), and mostly too high, where guessing mid-gap is 32% off. That passed our mark. The tests of the method as it's run here weren't blind: the calculation, and our rules for which values count, were refined after results on those cases had been seen, though nothing was fitted to them."}, "values": {"stable_charges": null, "transition_levels": null}}, "DD-RSH-CAM": {"method": {"name": "DD-RSH-CAM supercell at one k-point, with the atoms relaxed from where r²SCAN left them after a search in PBEsol, and corrected for its size, with r²SCAN's changes of energy in a larger supercell of 252 atoms", "program": "Our DFT code, after the semilocal runs in VASP 6.6.1, with our own scripts for the search, the relaxations and the size correction", "known_error": "As it's run here, against 16 measured levels of s and p elements on a site (13 in Si or Ge), this method was 0.10 eV off on average, or 10% of the gap (42% at worst), and mostly too high, where guessing mid-gap is 31% off. That passed our mark. It gave no value for 2 more. The tests of the method as it's run here weren't blind: the calculation, and our rules for which values count, were refined after results on those cases had been seen, though nothing was fitted to them."}, "values": {"host_band_gap_eV": 8.0, "stable_charges": null, "transition_levels": [{"charges": "+2/+1", "above_valence_band_eV": null, "below_conduction_band_eV": null}, {"charges": "+1/0", "above_valence_band_eV": null, "below_conduction_band_eV": null}, {"charges": "0/-2", "above_valence_band_eV": 5.88, "below_conduction_band_eV": 2.12}]}}}, "agreement": "This defect has no settled list of stable charges in HSE06 or DD-RSH-CAM, so the functionals aren't compared on those, or on whether it has donor or acceptor levels. The one level that can be compared is (0/−2): r²SCAN and DD-RSH-CAM put it 78% and 74% of the way up their gaps, and differ by 4% of the gap. Levels that aren't settled in HSE06 and DD-RSH-CAM are left out of this comparison, and may differ more. These results aren't independent: the hybrids start from r²SCAN's structures and spins, or from each other's, and try no other charge, and r²SCAN takes HSE06's band edges.", "formation_energy_from_the_elements_in_mid_gap": {"about": "The guest comes from its element at 0 K, and any atom that it replaces returns to its own, so no compound limits their chemical potentials. The Fermi level is in the middle of HSE06's gap, and each method has its own lowest charge there. The elements have r²SCAN's structures and magnetic orders in each method, but for weak moments and moves worth under 0.05 eV, and any change that r²SCAN found in a larger supercell is added in each. Unless it's noted otherwise, the r²SCAN and rev-vdW-DF2 values are VASP's, shifted by our DFT code's difference from it on single points in r²SCAN. The HSE06 value comes from the same code and supercells as its levels, with no dispersion forces. The rev-vdW-DF2 value comes from single points in VASP on r²SCAN's structures and spins, at each charge within 0.5 eV of the lowest in r²SCAN. HSE06's and rev-vdW-DF2's formation energies haven't been checked against measurements.", "r²SCAN": {"program": "VASP, shifted towards our DFT code", "charge": 0, "energy_eV": 6.71}, "HSE06": {"no_value": "It isn't settled in this method."}, "rev-vdW-DF2": {"program": "VASP, shifted towards our DFT code", "charge": 0, "energy_eV": 6.51}, "agreement": {"on_the_sign": "they agree", "spread_eV": 0.2, "spread_as_percent_of_the_mean_size": 3}}, "explaining_quantities": {"about": "These are for the first supercell, and the charges that came out stable, except those whose energy is only an estimate. Each functional relaxes from the last one's structure, and stops once it's predicted to gain under 8 meV more (16 in r²SCAN, after its first step), so distances may be a few hundredths of an Å off its own minimum, or still the last one's. One k-point can split bonds that should be equal, by as much as 6% for a soft centre in a narrow gap, and so a splitting of that size doesn't show a real distortion. A guest's move off its site may be false too. Orbitals are Kohn–Sham ones at the supercell's one k-point, which misses the band edges, and count from that functional's own valence-band top with no correction for the cell's charge, so they aren't transition levels. The nearest atoms needn't all be bonded.", "host_band_edges_on_r²SCAN's_structure_with_the_mean_potentials_aligned": {"r²SCAN": {"valence_band_top_eV": 0.0, "conduction_band_bottom_eV": 5.23}, "HSE06": {"valence_band_top_eV": -0.82, "conduction_band_bottom_eV": 5.63}}, "host_static_permittivity_in_r²SCAN_principal_values": [11.9, 12.6, 12.6], "r²SCAN": {"moments_and_shares": "within VASP's atomic spheres", "nearest_atoms_of_the_replaced_atom_Å": {"O": [2.13, 2.13, 2.13, 2.13, 2.28, 2.28, 2.28, 2.28]}, "by_charge": {"+1": {"is_settled": false, "nearest_atoms_Å": {"O": [2.07, 2.09, 2.1, 2.11, 2.21, 2.22, 2.28, 2.52]}, "guest_off_its_site_Å": 0.1, "largest_move_of_a_host_atom_Å": 0.16, "percent_of_the_trapped_carrier_on_the_guest": 0}, "0": {"nearest_atoms_Å": {"O": [2.1, 2.1, 2.1, 2.11, 2.28, 2.28, 2.28, 2.28]}, "guest_off_its_site_Å": 0.0, "largest_move_of_a_host_atom_Å": 0.04, "the_cell's_moment_μB": 0, "highest_filled_orbital": {"eV": -0.01, "percent_on_the_guest": 0}, "lowest_empty_orbital": {"eV": 4.76, "percent_on_the_guest": 49}}, "-2": {"no_atom_moved_in_this_functional": true, "nearest_atoms_Å": {"O": [2.29, 2.29, 2.29, 2.3, 2.52, 2.52, 2.52, 2.53]}, "guest_off_its_site_Å": 0.0, "largest_move_of_a_host_atom_Å": 0.25, "the_cell's_moment_μB": 0, "highest_filled_orbital": {"eV": 3.48, "percent_on_the_guest": 51}, "lowest_empty_orbital": {"eV": 5.23, "percent_on_the_guest": 0}}}}, "HSE06": {"moments_and_shares": "Hirshfeld's and Voronoi's, in our DFT code", "nearest_atoms_of_the_replaced_atom_Å": {"O": [2.14, 2.14, 2.14, 2.14, 2.27, 2.27, 2.27, 2.27]}, "by_charge": {"+2": {"is_settled": false, "nearest_atoms_Å": {"O": [2.01, 2.03, 2.08, 2.13, 2.17, 2.21, 2.33, 2.64]}, "guest_off_its_site_Å": 0.28, "largest_move_of_a_host_atom_Å": 0.94, "the_cell's_moment_μB": 0, "highest_filled_orbital": {"eV": -0.05, "percent_on_the_guest": 0}, "lowest_empty_orbital": {"eV": 5.07, "percent_on_the_guest": 5}}, "0": {"is_settled": false, "nearest_atoms_Å": {"O": [2.11, 2.11, 2.11, 2.11, 2.28, 2.28, 2.28, 2.28]}, "guest_off_its_site_Å": 0.0, "largest_move_of_a_host_atom_Å": 0.03, "the_cell's_moment_μB": 0, "highest_filled_orbital": {"eV": -0.01, "percent_on_the_guest": 0}, "lowest_empty_orbital": {"eV": 5.86, "percent_on_the_guest": 36}}, "-2": {"is_settled": false, "nearest_atoms_Å": {"O": [2.31, 2.31, 2.31, 2.32, 2.51, 2.52, 2.52, 2.52]}, "guest_off_its_site_Å": 0.0, "largest_move_of_a_host_atom_Å": 0.25, "the_cell's_moment_μB": 0, "highest_filled_orbital": {"eV": 3.68, "percent_on_the_guest": 42}, "lowest_empty_orbital": {"eV": 6.43, "percent_on_the_guest": 0}}}}, "DD-RSH-CAM": {"moments_and_shares": "Hirshfeld's and Voronoi's, in our DFT code", "nearest_atoms_of_the_replaced_atom_Å": {"O": [2.14, 2.14, 2.14, 2.14, 2.27, 2.27, 2.27, 2.27]}, "by_charge": {"+2": {"is_settled": false, "nearest_atoms_Å": {"O": [2.01, 2.03, 2.07, 2.13, 2.16, 2.2, 2.37, 2.63]}, "guest_off_its_site_Å": 0.29, "largest_move_of_a_host_atom_Å": 0.98, "the_cell's_moment_μB": 0, "highest_filled_orbital": {"eV": -0.04, "percent_on_the_guest": 0}, "lowest_empty_orbital": {"eV": 6.89, "percent_on_the_guest": 26}}, "+1": {"is_settled": false, "nearest_atoms_Å": {"O": [2.06, 2.1, 2.1, 2.12, 2.17, 2.17, 2.31, 2.63]}, "guest_off_its_site_Å": 0.15, "largest_move_of_a_host_atom_Å": 0.22, "the_cell's_moment_μB": 1, "moment_on_the_guest_μB": 0.0, "highest_filled_orbital": {"eV": -0.03, "percent_on_the_guest": 0}, "lowest_empty_orbital": {"eV": 3.49, "percent_on_the_guest": 0}}, "0": {"is_settled": false, "nearest_atoms_Å": {"O": [2.11, 2.11, 2.11, 2.11, 2.27, 2.27, 2.27, 2.27]}, "guest_off_its_site_Å": 0.0, "largest_move_of_a_host_atom_Å": 0.04, "the_cell's_moment_μB": 0, "highest_filled_orbital": {"eV": -0.01, "percent_on_the_guest": 0}, "lowest_empty_orbital": {"eV": 7.47, "percent_on_the_guest": 36}}, "-2": {"is_settled": false, "nearest_atoms_Å": {"O": [2.33, 2.33, 2.33, 2.34, 2.51, 2.52, 2.52, 2.52]}, "guest_off_its_site_Å": 0.0, "largest_move_of_a_host_atom_Å": 0.26, "the_cell's_moment_μB": 0, "highest_filled_orbital": {"eV": 4.05, "percent_on_the_guest": 44}, "lowest_empty_orbital": {"eV": 7.95, "percent_on_the_guest": 0}}}}}, "structure": {"host": {"relaxed_in": "r²SCAN", "relaxed_by": "our DFT code", "origin_choice": 2, "cell": {"a": 6.623, "c": 5.988}, "sites": [["Zr", "4a", 0, 0.75, 0.125], ["Si", "4b", 0, 0.25, 0.375], ["O", "16h", 0, 0.066, 0.1958]], "starting_structure": "a measured one from the Crystallography Open Database"}, "defect_in_r²SCAN": {"supercell_vectors_Å": [[6.623, -6.623, 5.988], [6.623, 6.623, 5.988], [-6.623, -6.623, 5.988]], "the_16_nearest_atoms_from_the_guest_by_charge_Å": {"+1, not settled": [["O", 0.0, 2.04, 0.33], ["O", -2.03, -0.08, -0.52], ["O", 2.03, -0.08, -0.53], ["O", 0.0, -2.09, 0.26], ["O", -1.22, -0.03, 1.85], ["O", 1.22, -0.03, 1.85], ["O", 0.0, 1.15, -1.97], ["O", 0.0, -1.3, -2.16], ["Si", 0.0, -0.04, 2.92], ["Si", 0.0, 0.05, -3.14], ["Si", 0.0, 3.26, 1.42], ["Si", 0.0, -3.3, 1.38], ["Zr", -3.32, -0.05, 1.42], ["Zr", 3.32, -0.05, 1.42], ["Si", -3.27, -0.05, -1.59], ["Zr", 0.0, 3.28, -1.59]], "0": [["O", 2.06, 0.0, -0.4], ["O", 0.0, -2.06, 0.41], ["O", -2.06, 0.0, -0.4], ["O", 0.0, 2.07, 0.4], ["O", 0.0, 1.22, -1.92], ["O", 1.22, 0.0, 1.93], ["O", 0.0, -1.22, -1.93], ["O", -1.22, 0.0, 1.93], ["Si", 0.0, 0.0, -2.99], ["Si", 0.0, 0.0, 3.0], ["Si", 3.28, 0.0, -1.49], ["Si", -3.28, 0.0, -1.49], ["Si", 0.0, -3.28, 1.49], ["Si", 0.0, 3.28, 1.49], ["Zr", 0.0, -3.31, -1.5], ["Zr", -3.31, 0.0, 1.5]], "-2": [["O", 0.0, 2.26, 0.37], ["O", 2.26, 0.02, -0.37], ["O", -2.26, 0.02, -0.37], ["O", 0.0, -2.27, 0.36], ["O", 0.0, 1.32, -2.14], ["O", -1.33, 0.0, 2.14], ["O", 1.33, 0.0, 2.14], ["O", 0.0, -1.33, -2.15], ["Si", 0.0, 0.0, 3.04], ["Si", 0.0, 0.0, -3.04], ["Zr", 0.0, 3.29, -1.5], ["Zr", 3.29, 0.0, 1.49], ["Zr", -3.29, 0.0, 1.5], ["Zr", 0.0, -3.29, -1.5], ["Si", 0.0, 3.38, 1.5], ["Si", 0.0, -3.38, 1.5]]}}}, "notes": {"on all the methods": ["Charges from +2 to −2 were calculated, in a supercell of 96 atoms whose images lie 11.1 Å apart. There, at one mean-value k-point, away from Γ, VASP relaxed 35 defect structures with PBEsol, and then, with r²SCAN, the best at each charge that the defect held. A relaxation stops, often at its first step in the second functional, once it is predicted to gain under 4 meV more in the first or 8 meV in the second (16 after its first step), and that gain is counted. One that runs out of steps may have up to 50 meV left. The size correction (after Kumagai and Oba) uses a static permittivity of 11.9 to 12.6 by axis. Of the structures in PBEsol, 12 began from random distortions, at charges of 0, −1 and −2. Where PBEsol left other forms near the best there, the lowest few were relaxed in r²SCAN too. Last, two in PBEsol began from the best structure of a nearby charge. That stage found no clearly lower state that is counted.", "An electron that might trap itself beside it wasn't sought.", "Every value leaves out spin–orbit coupling, which in r²SCAN hardly changes the host's gap.", "The host was relaxed with its symmetry kept. On a coarser k-mesh that both codes took, VASP's gap with the supercell's PAW files differs from our DFT code's in HSE06 by +0.007 eV (+0.1%), and in DD-RSH-CAM by +0.024 eV (+0.3%).", "DD-RSH-CAM's share of exact exchange comes from the electronic permittivity in r²SCAN, and wasn't made self-consistent. Fitted to the screening in the random-phase approximation on r²SCAN's bands, its inverse range is 1.47 Å⁻¹.", "The search can still miss a lower structure. In 91 settled defects of a random sample, twelve further random starting structures at each charge that they held lowered the least energy at some Fermi level by over 0.1 eV in 11, in r²SCAN's first supercell. The median of those falls was 0.4 eV (17% of the gap), and the largest 1.9 eV. Counting unstable charges too, 27 of 424 states fell by over 0.1 eV. This record's values include no such further random structures.", "To scale any error here, 0.1 eV is 1.6% of this crystal's gap in HSE06. The tests and other runs of ours that the methods' notes cite mostly used earlier builds of the programs."], "on r²SCAN": ["Aligned by the mean electrostatic potential, HSE06's valence-band top lies 0.82 eV below r²SCAN's, and its conduction-band bottom 0.40 eV above r²SCAN's, whose gap is 5.23 eV with the supercell's settings. Unless it is said below, a deep level stays put while those edges move, so its depth changes by that edge's shift.", "With r²SCAN, VASP also relaxed the states that are stable or nearly so in a larger supercell, of 252 atoms whose images lie 14.5 Å apart, and corrected them likewise. That changed their energies by −0.01 eV at +1 with the hole trapped, −0.01 eV at 0, +0.01 eV at −1 and −0.03 eV at −2. The results include those changes, while the structures and the relaxation that follows a capture are the first cell's. Any other charge takes the change of the nearest one that was repeated without a trapped carrier. Counting from the valence-band top, the first cell alone gave (+1/0) at 0.40 eV; (0/−2) at 5.06 eV. Not all of that is settled.", "The level (0/−2) takes more than one electron at once, but there the charge −1 lies 0.06 eV higher, so near that a negative U isn't shown.", "At a charge of 0, it has 8 O at 2.10 to 2.28 Å, where Zr had 8 O at 2.14 to 2.27 Å. At a charge of −2, it has 8 O at 2.29 to 2.53 Å, where Zr had 8 O at 2.14 to 2.27 Å. At a charge of +1 the defect has the localised hole. 69% of its orbital is on one O. The O's bond to Si, of 1.62 Å, lengthens by 0.05 Å, its bond to Zr, of 2.13 Å, lengthens by 0.11 Å, and its bond to Sn, of 2.28 Å, lengthens by 0.24 Å.", "At a charge of +2 it or the atoms near it can rearrange, but the best such structure that was found misses being stable by 0.52 eV where it comes nearest: it has 7 O at 2.02 to 2.29 Å, where Zr had 8 O at 2.14 to 2.27 Å (of which 1 O is now 2.63 Å away), and lies 0.3 Å off the site, and 2 O atoms have moved 0.7 to 0.9 Å off their sites, and two O have formed a bond of 1.53 Å.", "At a charge of −2 the defect can capture a hole from the valence-band top, which frees 4.99 eV. The atoms then move, by 1.5 amu^½ Å in mass-weighted distance, and give 1.07 eV to phonons, so the emission peaks at 3.92 eV. Of that relaxation, 0.31 eV is the correction for the cell's size, mostly for the ions' polarisation beyond it. The motion and its forces are only those within the cell. By the forces that set off that motion, the phonons' mean energy is 74 meV, and so the Huang–Rhys factor is 14. That makes the band 0.66 eV wide at half its height in the cold, and 0.70 eV at 300 K. The two states' parabolas cross 3.6 eV up, which is the classical barrier to capture without light. Any error in HSE06's gap passes into these energies. This capture is at the level (−1/−2), 4.99 eV above the valence-band top and 1.46 eV below the conduction-band bottom. That isn't among the levels above, since the state at a charge of −1 misses being stable by 0.06 eV where it comes nearest. In that state, with one unpaired electron and 51% of the atoms' spin on one Sn, it has 8 O at 2.20 to 2.41 Å, where Zr had 8 O at 2.14 to 2.27 Å. Stiff modes rule the phonons' mean energy, so the Huang–Rhys factor is a lower bound. The hole is taken from its band's edge, though by this method it first traps itself in this crystal, by 0.32 eV, which would lower the zero-phonon line by as much. In our tests of an earlier version of this method in GaN, emission peaks were 0.15 to 0.9 eV too low, or 4 to 26% of its gap.", "A hole traps itself beside it by 0.40 eV, and in the perfect crystal by 0.32 eV, so the defect hardly binds it, and the energy and levels at a charge of +1 aren't counted.", "These numbers aren't settled, and are only for information. With the Fermi level at the valence-band top, the formation energy came out at 0.95 eV at a charge of +2 and 0.43 eV at +1. A localised carrier's energy is from an orbital of the distorted cell without it, and moves with its band edge from r²SCAN to HSE06. Counted from the valence-band top, the runs put the level (+1/0) at 0.40 eV.", "O₂ is taken as no richer than at 1000 K and 1 bar, and all else is at 0 K. With the Fermi level less than 0.98 eV below the conduction-band bottom its energy is below zero, so it would form until it had pushed the Fermi level back.", "HSE06 often makes so wide a gap too narrow, by a few tenths of an eV or, in the widest, by over 2 eV, so levels may lie further from one edge or both than is given, and one just inside the true gap may be missed. The edges' error also passes into the formation energies of charged states, and of those with a shallow or localised carrier.", "The chemical potentials rest on energies at 0 K in r²SCAN, by our DFT code, of the elements, the host and any competing phases, each relaxed within its symmetry and searched for lower magnetic states in small cells. Those phases were picked from lists of known and predicted crystals by earlier calculations and learned potentials' estimates, so one may have been missed. Unmeasured cells that seem to be only the host with a little of the guest weren't counted.", "The formation energy depends only on the difference between the two chemical potentials, and other pairs may give the same.", "Only the nearest neighbours are listed, so longer bonds may be left out."], "on HSE06": ["Our DFT code then relaxed the perfect cell and six of the defect's structures in HSE06, on the same lattice. The perfect cell's atoms moved by up to 0.01 Å, which gained 0.01 eV, and the defect's structures were given the same moves beforehand. The valence-band top and the gap of 6.46 eV are HSE06's by our DFT code for the crystal's own cell, whose atoms were relaxed likewise, but on a k-mesh and with its symmetry kept. That widened the gap by 0.01 eV.", "At each structure's end our DFT code searched for a lower electronic state, with the net spin free. The atoms were held in that search, so it can miss a state that is lower only once they have moved. For the states that count it found none more than 0.03 eV lower.", "At a charge of +1 the defect was also relaxed from the structure and spin that it has in DD-RSH-CAM, which gave no clearly lower state that it holds tightly.", "With r²SCAN, VASP also relaxed the states that are stable or nearly so in a larger supercell, of 252 atoms whose images lie 14.5 Å apart, and corrected them likewise. That changed their energies by −0.01 eV at +1, −0.01 eV at 0, +0.01 eV at −1 and −0.03 eV at −2. HSE06 wasn't run in that cell, and its energies at those charges are given the same changes. Any other charge takes the change of the nearest one that was repeated without a trapped carrier. Where its own hole is spread and not trapped, that state takes the change of the one without it.", "Its levels in HSE06 aren't settled, since the study in r²SCAN, with self-interaction taken out, traps a hole on it, and the hybrid binds it less than that study does, and by under 0.6 eV if at all, starting from a structure from that study.", "Counting from the valence-band top, the study from r²SCAN's energies, in HSE06's gap of 6.45 eV on r²SCAN's structure, has (+1/0) at 0.40 eV; (0/−2) at 5.05 eV. That study's energy at a charge of +1 isn't plain r²SCAN's, whose self-interaction tends to spread a carrier. The trapped hole's energy is taken from its orbital, as calculated in the same structure without that carrier. Not all of that study's levels are settled.", "These further numbers aren't settled. By HSE06's own states, at +2, +1, 0, −1 and −2, (+2/+1) lies 0.08 eV above the valence-band top, (+1/0) lies 0.11 eV above the valence-band top and (0/−2) lies 1.55 eV below the conduction-band bottom."], "on DD-RSH-CAM": ["Our DFT code then relaxed the perfect cell and five of the defect's structures in DD-RSH-CAM, on the same lattice. The perfect cell's atoms moved by up to 0.01 Å, which gained 0.12 eV, and the defect's structures were given the same moves beforehand. The valence-band top and the gap of 8.00 eV are DD-RSH-CAM's by our DFT code for the crystal's own cell, whose atoms were relaxed likewise, but on a k-mesh and with its symmetry kept. That narrowed the gap by 0.01 eV. DD-RSH-CAM's share of exact exchange falls from 100% at short range to 26% at long range, which is the inverse of the crystal's electronic permittivity, and is half way between at 0.3 Å. Where a band edge is made of d levels whose shell isn't full, DD-RSH-CAM's gap can be far too wide: by 1 to 3 eV in the monoxides from MnO to NiO (Liu et al., 2020, J. Phys.: Condens. Matter 32, 015502). In our tests it is 0.7 eV too wide in TiO₂, whose shell is empty, and in LiCoO₂, whose cobalt has no moment, it is 6.5 eV where HSE06 gives 4.2.", "The study in r²SCAN has these doubts. A hole traps itself beside it by 0.40 eV, and in the perfect crystal by 0.32 eV, so the defect hardly binds it, and the energy and levels at a charge of +1 aren't counted. The hybrid started only from its structures, so a level beside a charge of +1 isn't settled here either.", "At each structure's end our DFT code searched for a lower electronic state, with the net spin free. The atoms were held in that search, so it can miss a state that is lower only once they have moved. For the states that count it found none more than 0.03 eV lower.", "With r²SCAN, VASP also relaxed the states that are stable or nearly so in a larger supercell, of 252 atoms whose images lie 14.5 Å apart, and corrected them likewise. That changed their energies by −0.01 eV at +1, −0.01 eV at 0, +0.01 eV at −1 and −0.03 eV at −2. DD-RSH-CAM wasn't run in that cell, and its energies at those charges are given the same changes. Any other charge takes the change of the nearest one that was repeated without a trapped carrier. Where its own hole is spread and not trapped, that state takes the change of the one without it.", "As the Fermi level rises through the gap, the defect's charge seems to go from +2 to +1, then 0, then −2. (+2/+1) isn't settled, and came out 1.09 eV above the valence-band top and 6.90 eV below the conduction-band bottom. (+1/0) isn't settled, and came out 1.17 eV above the valence-band top and 6.83 eV below the conduction-band bottom. (0/−2) lies 5.88 eV above the valence-band top and 2.12 eV below the conduction-band bottom. It takes more than one electron at once (negative U), and there the charge −1 lies 0.14 eV higher.", "Counting from the valence-band top, the study from r²SCAN's energies, in HSE06's gap of 6.4 eV, has (+1/0) at 0.40 eV; (0/−2) at 5.05 eV. That puts (+1/0) 6.04 eV and (0/−2) 1.40 eV below HSE06's conduction-band bottom. That study's energy at a charge of +1 isn't plain r²SCAN's, whose self-interaction tends to spread a carrier. The trapped hole's energy is taken from its orbital, as calculated in the same structure without that carrier. Not all of that study's levels are settled.", "At a charge of 0, it has 8 O at 2.11 to 2.27 Å, where Zr had 8 O at 2.15 to 2.26 Å. At a charge of +1, with one unpaired electron and 84% of the atoms' spin on one O, it has 7 O at 2.06 to 2.31 Å, where Zr had 8 O at 2.15 to 2.26 Å (of which 1 O is now 2.63 Å away). At a charge of +2, it has 7 O at 2.01 to 2.37 Å, where Zr had 8 O at 2.15 to 2.26 Å (of which 1 O is now 2.63 Å away), and lies 0.3 Å off the site, and one O atom has moved 1.0 Å off its site, and two O have formed a bond of 1.44 Å. At a charge of −2, it has 8 O at 2.33 to 2.52 Å, where Zr had 8 O at 2.15 to 2.26 Å.", "The defect's own relaxation in DD-RSH-CAM gained 0.18 eV at +2, 0.09 eV at +1, 0.01 eV at 0, 0.01 eV at −1 and 0.05 eV at −2. With self-interaction taken out, the study in r²SCAN traps a hole 0.40 eV from the valence-band top, at a charge of +1. Methods can differ by half an eV or more on such a carrier, even on one structure.", "The following capture's numbers are only for information, and aren't settled, since one of its two states isn't counted as stable. At a charge of −2 the defect can capture a hole from the valence-band top, which frees 5.73 eV. The atoms then move, by 1.7 amu^½ Å in mass-weighted distance, and give 1.27 eV to phonons, so the emission peaks at 4.46 eV. Of that relaxation, 0.31 eV is the correction for the cell's size, mostly for the ions' polarisation beyond it. The motion and its forces are only those within the cell. By the forces that set off that motion, the phonons' mean energy is 75 meV, and so the Huang–Rhys factor is 17. That makes the band 0.73 eV wide at half its height in the cold, and 0.77 eV at 300 K. The two states' parabolas cross 3.9 eV up, which is the classical barrier to capture without light. Any error in DD-RSH-CAM's gap passes into these energies. This capture is at the level (−1/−2), 5.73 eV above the valence-band top and 2.27 eV below the conduction-band bottom. That isn't among the levels above, since the state at a charge of −1 misses being stable by 0.14 eV where it comes nearest. In that state, with one unpaired electron and 45% of the atoms' spin on one Sn, it has 8 O at 2.22 to 2.40 Å, where Zr had 8 O at 2.15 to 2.26 Å.", "The search can miss holes that are trapped on separate anions, and the hybrid was given a further start for them only where its notes say so, on one choice of atoms. So a state with several holes may lie lower than any here, by some tenths of an eV or more, which would move or add levels on the valence band's side.", "At a charge of +2, some of the holes are in a bond between the host's own O atoms. In DD-RSH-CAM the lowest such bond that we found in the perfect crystal, calculated likewise, has its own level (+2/0) 1.01 eV above the valence-band top.", "This Sn has no valence electron left to give once the defect's charge is 0, so at +2 the further holes are on the host's atoms.", "Only the nearest neighbours are listed, so longer bonds may be left out."]}, "run_times": ["HSE06 single point, with a search for lower states, in our DFT code (96 atoms): 385 s on 8 vCPUs (AMD EPYC).", "HSE06 relaxation, with a search for lower states, in our DFT code, 6 runs (96 atoms): 219 to 2,392 s each on 8 vCPUs (AMD EPYC, Intel Xeon).", "HSE06 band edges of the host in our DFT code (12 atoms): 14 s on 16 vCPUs (AMD EPYC).", "HSE06 relaxation of the host's own cell in our DFT code (12 atoms): 37 s on 8 vCPUs (Intel Xeon).", "HSE06 band edges of the host in our DFT code (12 atoms): 145 s on 8 vCPUs (Intel Xeon).", "DD-RSH-CAM single point, with a search for lower states, in our DFT code (96 atoms): 680 s on 8 vCPUs (AMD EPYC).", "DD-RSH-CAM relaxation, with a search for lower states, in our DFT code, 6 runs (96 atoms): 500 to 2,269 s each on 8 vCPUs (AMD EPYC, Intel Xeon).", "DD-RSH-CAM band edges of the host in our DFT code (12 atoms): 18 s on 16 vCPUs (AMD EPYC).", "DD-RSH-CAM relaxation of the host's own cell in our DFT code (12 atoms): 68 s on 8 vCPUs (AMD EPYC).", "DD-RSH-CAM band edges of the host in our DFT code (12 atoms): 216 s on 8 vCPUs (Intel Xeon).", "HSE06 relaxation, with a search for lower states, in our DFT code (96 atoms): 58 s on one H200.", "DD-RSH-CAM single point, with a search for lower states, in our DFT code (96 atoms): 35 s on one H200.", "r²SCAN single point, with a search for lower states, in our DFT code, 4 runs (96 atoms): 37 to 61 s each on 8 vCPUs (AMD EPYC).", "r²SCAN single point of a reference in our DFT code, 2 runs (2 atoms): 3 to 8 s each on 8 vCPUs (AMD EPYC).", "G₀W₀ of the host in our DFT code (12 atoms): 8 s on 16 vCPUs (AMD EPYC).", "G₀W₀ of a doped supercell in our DFT code, 2 runs (96 atoms): 83 to 89 s each on 16 vCPUs (AMD EPYC)."]}